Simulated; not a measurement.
{"formula": "Ba2YNi3O7", "space_group": "Pmmm", "property": "relaxed structure and formation energy", "method": {"name": "r²SCAN+U (U = 2.4 eV on Ni)", "program": "dft", "known_error": "On oxides and halides with a U in our tests, it missed measured formation enthalpies by 0.03 eV per atom and volumes by 1% on average. Its competing phases and elements may have used any of our builds. Put on one zero, their energies agreed within 0.13 meV per atom in nine of ten, but about one magnetic run in fifty ended in another state."}, "notes": ["A learned potential took the relaxation's first steps, and DFT finished it. No distortion of lower symmetry was looked for, except any that an order of spins or orbitals brings, so the crystal may be unstable against one.", "The hull is built from a list of measured and predicted phases of these elements, in the same method. Most of those were relaxed by a learned potential and then loosely by DFT, which in a few left the potential's cell as it was.", "The energies of the metals with a U, and of O₂, F₂ and Cl₂, each have a shift that is fitted to measured formation enthalpies.", "The states at the Fermi level are averaged over about 0.1 eV.", "A label such as Ni1 counts that element's sites, in the structure's order.", "The formation energy is relative to bcc Ba, hcp Y (ferromagnetic in r²SCAN, unlike the real metal; the moments lower that metal by about 40 meV per Y atom), Ni's fitted energy and O₂'s fitted energy.", "Our list of phases has no other structure of this formula, so none was compared.", "The relaxed crystal is itself among the listed phases, one from the Materials Project.", "r²SCAN+U can choose the wrong magnetic order, or give one to a crystal that really has none."], "caution": "Some of these results are doubtful; see the notes after them.", "values": {"formation_energy_eV_per_atom": -2.209, "energy_above_hull_meV_per_atom": 56, "band_gap_eV": 0.0, "states_at_fermi_level_per_eV_per_atom": 0.07, "unenhanced_sommerfeld_coefficient_mJ_per_K2_per_mol_of_atoms": 0.16, "density_g_per_cm3": 6.27, "volume_Å3_per_atom": 13.28, "magnetic_order": "antiferromagnetic", "kind_of_order_is_decided_in_this_method": false, "net_moment_μB_per_formula_unit": 0.0, "dimensions_of_bonding": 3, "is_polar": false, "nearest_neighbours_Å": {"Ni–O": 1.84, "Y–O": 2.39, "Ba–O": 2.77}, "neighbours": {"Ba": "10 O at 2.77 to 2.94 Å", "Y": "8 O (4 at 2.39 and 4 at 2.43 Å) [YO₈ cube]", "Ni1": "4 O (2 at 1.84 and 2 at 1.98 Å) [NiO₄ square]", "Ni2": "5 O (2 at 1.96, 2 at 2.01 and 1 at 2.04 Å) [NiO₅ square pyramid]", "O1 and O4": "2 Ni at 1.84 to 2.04 Å (180° apart) and 4 Ba at 2.77 to 2.83 Å", "O2 and O3": "2 Ni at 1.96 to 2.01 Å (158 to 159° apart), 2 Y at 2.39 to 2.43 Å and 2 Ba at 2.91 to 2.94 Å"}, "shortest_distances_of_other_pairs_Å": {"Y–Ni": 3.29, "Ba–Ni": 3.3, "Ni–Ni": 3.56, "Ba–Y": 3.59, "Ba–Ba": 3.86, "Y–Y": 3.86}, "lowest_mixture_of_other_formulas": [{"formula": "Ba5Y8Ni4O21", "space_group": "I4/m", "share_of_atoms": 0.365, "formation_energy_eV_per_atom": -3.127, "structure_is_by_analogy": true}, {"formula": "NiO", "space_group": "Fm-3m", "share_of_atoms": 0.288, "formation_energy_eV_per_atom": -1.234, "structure_is_from": "the Materials Project"}, {"formula": "Ba6Ni5O15", "space_group": "R32", "share_of_atoms": 0.25, "formation_energy_eV_per_atom": -1.977, "structure_is_from": "the Materials Project"}, {"formula": "BaO", "space_group": "Fm-3m", "share_of_atoms": 0.096, "formation_energy_eV_per_atom": -2.833, "structure_is_from": "the Materials Project"}], "energy_above_that_mixture_meV_per_atom": 56}, "structure": {"cell": {"a": 3.858, "b": 3.955, "c": 11.316}, "sites": [["Ba", "2q", 0, 0, 0.3175], ["Y", "1a", 0, 0, 0], ["Ni", "1h", 0.5, 0.5, 0.5], ["Ni", "2t", 0.5, 0.5, 0.1575], ["O", "1d", 0.5, 0, 0.5], ["O", "2r", 0, 0.5, 0.1247], ["O", "2s", 0.5, 0, 0.1252], ["O", "2t", 0.5, 0.5, 0.3375]], "relaxed_in": "r²SCAN+U (U = 2.4 eV on Ni)", "before_relaxation": {"source": "a calculated one from the Materials Project", "space_group": "Pmmm", "cell": {"a": 3.894, "b": 3.999, "c": 11.503}, "sites": [["Ba", "2q", 0, 0, 0.3165], ["Y", "1a", 0, 0, 0], ["Ni", "1h", 0.5, 0.5, 0.5], ["Ni", "2t", 0.5, 0.5, 0.1579], ["O", "1d", 0.5, 0, 0.5], ["O", "2r", 0, 0.5, 0.1241], ["O", "2s", 0.5, 0, 0.1239], ["O", "2t", 0.5, 0.5, 0.3375]]}}, "notes_on_the_results": {"notes": ["Through its 10 O, Ba shares faces with 4 Ba, 1 Y and 4 Ni, edges with 1 Ba and 4 Ni, and corners with 6 Ba and 4 Y. Through its 8 O, Y shares faces with 2 Ba, edges with 4 Y and 8 Ni, and corners with 8 Ba. Through its 4 O, Ni1 shares edges with 8 Ba, and corners with 4 Ni (Ni–O–Ni 180°). Through its 5 O, Ni2 shares faces with 4 Ba, edges with 4 Y, and corners with 5 Ni (Ni–O–Ni 158 to 180°).", "The magnetic order is undecided, since the lowest states are too close to rank with confidence.", "Occupations of the d shells' natural orbitals, out of 1 for each spin, with U = 2.4 eV on Ni: Ni1, majority 1.00 × 3, 0.97, 0.84 and minority 1.00 × 2, 0.95, 0.27, 0.21; Ni2, majority 1.00 × 2, 0.99, 0.98, 0.93 and minority 1.00, 0.99 × 2, 0.21, 0.13.", "The electrons with a U may settle in several states, and this is the lowest that a search found in this cell.", "The crystal comes out as a metal with its U, which suits insulators: a U favours moments, and an order of charges or orbitals that would open a gap can be missed."]}, "run_times": {"relaxation_and_ground_state": ["The learned potential PET-OMat, first guess at the structure, which DFT may not use (13 atoms): 9 s on 4 vCPUs (AMD EPYC).", "r²SCAN+U single point, 15 runs: from 13 s (13 atoms, 120 k-points, light settings) to 54 s (26 atoms, 25 k-points, spin-polarised, light settings) on 4 vCPUs (Intel Xeon), summing to 8.3 min.", "r²SCAN+U single point, 20 runs (spin-polarised): from 8 s (26 atoms, 60 k-points, light settings) to 77 s (26 atoms, 308 k-points) on 16 vCPUs, summing to 9.0 min.", "r²SCAN+U search for the lowest filling of the orbitals, 2 runs (spin-polarised, light settings): 30 s (26 atoms, 12 k-points) and 3.8 min (13 atoms, 18 k-points) on 4 vCPUs (Intel Xeon).", "r²SCAN+U relaxation, 6 runs (spin-polarised): from 28 s (13 atoms, 240 k-points, 6 steps) to 2.2 min (26 atoms, 308 k-points, 5 steps) on 16 vCPUs, summing to 6.2 min.", "r²SCAN+U single point with band energies (26 atoms, 308 k-points, bands at 134 k-points, spin-polarised): 2.5 min on 16 vCPUs (Intel Xeon).", "Together these used 5.6 vCPU-hours."]}}